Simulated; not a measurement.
{"formula": "Zr2Ru5SiB2", "space_group": "P4/mbm", "property": "Mössbauer parameters", "of": {"nucleus": "99Ru"}, "method": {"name": "r²SCAN", "program": "dft", "known_error": "In our tests its isomer shifts missed 11 measured ones by 0.06 mm/s on average, of a range of 1.9."}, "notes": ["The parameters are for atoms at rest. Velocities are for the γ ray of 89.4 keV. The coupling is eQVzz, for the excited level's tabulated quadrupole moment Q of +231 mb (Stone, IAEA, INDC(NDS)-0833, 2021). A site's number counts its element's sites in the structure's order.", "The isomer shift is against Ru metal, from the density at the nucleus by a straight line that is fitted to the measured shifts of 11 sites. Four of those are complex ions, which we calculated in salts of our own choice. We haven't compared this nucleus's calculated couplings with measured ones.", "Where the asymmetry is near 1, the signs and Vzz's axis say little."], "values": {"sites": {"Ru1": {"isomer_shift_mm_per_s": -0.1, "quadrupole_coupling_mm_per_s": -0.52, "Vzz_1e21_V_per_m2": -6.7, "asymmetry": 0.1, "Vzz_axis": "at right angles to c"}, "Ru2": {"isomer_shift_mm_per_s": -0.28, "quadrupole_coupling_mm_per_s": -0.26, "Vzz_1e21_V_per_m2": -3.36, "asymmetry": 0.97, "Vzz_axis": "at right angles to c"}}, "mean_isomer_shift_mm_per_s": -0.24}, "structure": {"cell": {"a": 9.274, "c": 3.034}, "sites": [["Zr", "4g", 0.1754, 0.6754, 0], ["Ru", "2c", 0, 0.5, 0.5], ["Ru", "8j", 0.0688, 0.2115, 0.5], ["Si", "2a", 0, 0, 0], ["B", "4g", 0.3759, 0.8759, 0]], "relaxed_in": "r²SCAN", "starting_structure": "a calculated one from the Alexandria database"}, "ground_state": {"method": "r²SCAN", "program": "dft", "energy_above_hull_meV_per_atom": 0, "magnetic_order": "none"}, "notes_on_the_results": {"notes": ["At Ru2, a coarser mesh of k-points changes the quadrupole coupling by 0.02 mm/s.", "By Löwdin's projections, Ru1's d orbitals hold 7.27 electrons, and dxy + dx²−y² − (dxz + dyz)/2 − dz² is +0.16, with z along the axis of Vzz; Ru2's d orbitals hold 7.37 electrons, and dxy + dx²−y² − (dxz + dyz)/2 − dz² is +0.04, with z along the axis of Vzz. These counts move charge from anions to cations, so they compare only between sites with like neighbours, and to about 0.03 electron. A positive imbalance makes Vzz more positive, but uneven p orbitals, which aren't counted, often outweigh it."]}, "run_times": {"this_property": ["r²SCAN single point with electric field gradients, 2 runs (20 atoms): 12 s (352 k-points) and 16 s (700 k-points) on 16 vCPUs (AMD EPYC).", "r²SCAN single point (20 atoms, 352 k-points): 18 s on 16 vCPUs (AMD EPYC).", "Together these used 12 vCPU-minutes."]}}